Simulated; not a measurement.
{"formula": "RbGeBr3", "space_group": "Pna2_1", "property": "electric field gradients and quadrupole couplings", "method": {"name": "r²SCAN+rVV10", "program": "dft", "known_error": "In our tests on 74 crystals, 83 quadrupole couplings of various elements lay typically 10% from the measured ones, and within 25% four times in five, though small ones can be far off."}, "notes": ["The gradients are for atoms at rest. Vzz is the tensor's principal value of largest size. A coupling is the size of eQVzz/h, for the isotope's tabulated quadrupole moment Q (Stone, IAEA, INDC(NDS)-0833, 2021). A site's number counts its element's sites in the structure's order.", "The remaining notes are on the crystal's structure and ground state.", "The gap of a halide in r²SCAN+rVV10 is typically 25 to 35% too narrow, by our tests."], "caution": "Some of these results are doubtful; see the notes after them.", "structure": {"cell": {"a": 8.187, "b": 7.407, "c": 11.17}, "sites": [["Rb", "4a", 0.0911, 0.0395, 0], ["Ge", "4a", 0.0338, 0.5184, 0.2303], ["Br", "4a", 0.0065, 0.5799, 0.0082], ["Br", "4a", 0.1816, 0.8089, 0.2832], ["Br", "4a", 0.2051, 0.8307, 0.7104]], "relaxed_in": "r²SCAN+rVV10", "starting_structure": "a measured one from the Crystallography Open Database"}, "values": {"sites": {"Rb": {"Vzz_1e21_V_per_m2": 0.75, "asymmetry": 0.81, "isotope": "87Rb", "quadrupole_coupling_size_MHz": 2.41, "highest_NQR_line_MHz": 1.33}, "Ge": {"Vzz_1e21_V_per_m2": -4.08, "asymmetry": 0.3, "isotope": "73Ge", "quadrupole_coupling_size_MHz": 19.3, "highest_NQR_line_MHz": 3.2}, "Br1": {"Vzz_1e21_V_per_m2": 28.4, "asymmetry": 0.15, "Vzz_axis": "towards a neighbouring Ge", "isotope": "79Br", "quadrupole_coupling_size_MHz": 212, "highest_NQR_line_MHz": 106}, "Br2": {"Vzz_1e21_V_per_m2": 26.5, "asymmetry": 0.06, "Vzz_axis": "towards a neighbouring Ge", "isotope": "79Br", "quadrupole_coupling_size_MHz": 198, "highest_NQR_line_MHz": 99.1}, "Br3": {"Vzz_1e21_V_per_m2": 28.0, "asymmetry": 0.13, "Vzz_axis": "towards a neighbouring Ge", "isotope": "79Br", "quadrupole_coupling_size_MHz": 209, "highest_NQR_line_MHz": 105}}}, "ground_state": {"method": "r²SCAN+rVV10", "program": "dft", "energy_above_hull_meV_per_atom": 0, "magnetic_order": "none"}, "notes_on_the_results": {"notes": ["By Löwdin's projections, Br1's p orbital along the axis of Vzz holds 1.58 electrons, and the two across it 1.92 each on average; Br2's p orbital along the axis of Vzz holds 1.59 electrons, and the two across it 1.91 each on average; Br3's p orbital along the axis of Vzz holds 1.60 electrons, and the two across it 1.93 each on average. These counts move charge from anions to cations, so they compare only between sites with like neighbours, and to about 0.03 electron. In our tests such counts followed large changes of a gradient, but not always those of about 10%.", "Where the asymmetry is near 1, Vzz's sign and axis say little."]}, "run_times": {"this_property": ["r²SCAN+rVV10 single point with electric field gradients (20 atoms, 72 k-points): 19 s on 16 vCPUs (AMD EPYC).", "r²SCAN+rVV10 single point (20 atoms, 72 k-points): 31 s on 16 vCPUs (AMD EPYC).", "Together these used 13 vCPU-minutes."]}}